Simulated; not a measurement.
{"material": "amorphous Co₆₆B₃₄", "nominal_atomic_percent": {"B": 34.0, "Co": 66.0}, "how_its_cells_were_made": "The learned potential PET-OMat-S 1.0 cooled 4 melts of about 100 atoms (starting temperature 2300 to 2700 K) at 63 to 75 K/ps, with its pressure corrected to DFT's, to 45% of their starting temperature, and then to 300 K in a few ps. VASP, in r²SCAN at one k-point, with collinear spin from a ferromagnetic start, then relaxed each glass's atoms and volume at 0 K. So fast a quench leaves more disorder than a real glass has, and the composition may really crystallise or unmix.", "cell": "Number 3 of 4. One cell's values scatter about the glass's.", "atoms_in_the_cell": {"B": 34, "Co": 66}, "structure": {"method": "A learned potential's quench, relaxed in r²SCAN by VASP.", "cubic_cell_side_angstrom": 9.599, "positions_angstrom": {"B": [[3.08, 8.85, 8.24], [3.39, 4.36, 3.53], [0.45, 3.73, 6.62], [4.84, 4.64, 4.55], [5.85, 0.12, 6.22], [6.94, 2.39, 4.11], [8.34, 8.94, 4.97], [2.82, 3.35, 9.19], [5.3, 6.9, 6.72], [0.28, 2.63, 0.81], [1.48, 5.92, 6.01], [5.66, 3.77, 1.25], [2.43, 0.97, 4.73], [7.29, 5.6, 3.05], [4.37, 0.3, 9.09], [7.42, 9.42, 8.01], [2.73, 0.51, 2.51], [7.73, 5.35, 8.62], [8.83, 8.28, 7.83], [6.78, 2.36, 0.56], [2.73, 8.31, 2.03], [0.48, 1.11, 0.02], [9.35, 2.06, 6.83], [4.45, 5.77, 0.86], [5.86, 8.95, 2.37], [1.81, 4.44, 2.7], [8.77, 4.74, 3.92], [2.16, 7.45, 5.52], [6.45, 7.24, 2.92], [0.94, 2.07, 4.2], [4.46, 4.2, 9.3], [8.68, 6.57, 7.43], [1.49, 6.56, 0.47], [0.05, 8.51, 3.81]], "Co": [[4.04, 0.96, 6.38], [3.33, 5.99, 4.78], [2.59, 2.43, 3.22], [8.96, 9.02, 0.13], [4.7, 2.16, 0.36], [0.86, 2.86, 8.47], [0.92, 6.42, 4.01], [5.89, 2.55, 5.9], [8.14, 1.72, 8.64], [2.46, 4.41, 6.95], [1.87, 9.29, 0.46], [5.82, 6.55, 4.81], [8.86, 2.91, 5.0], [4.83, 4.86, 6.52], [0.67, 7.78, 1.98], [5.68, 7.48, 1.02], [0.15, 7.74, 6.04], [2.69, 6.21, 2.17], [0.72, 0.63, 2.57], [8.04, 3.6, 7.13], [1.21, 4.47, 0.77], [9.09, 6.58, 0.11], [3.66, 3.07, 5.25], [2.15, 2.01, 1.0], [0.41, 0.47, 5.2], [3.49, 7.58, 0.13], [7.93, 8.66, 2.22], [4.19, 2.94, 7.65], [7.75, 0.91, 6.19], [6.42, 9.03, 4.28], [2.22, 9.16, 6.46], [9.16, 5.55, 2.16], [7.38, 3.6, 2.45], [7.15, 8.05, 6.38], [2.87, 5.44, 9.09], [3.56, 4.03, 1.51], [4.37, 7.77, 3.18], [6.29, 3.79, 8.73], [4.32, 8.31, 5.48], [2.71, 1.27, 8.39], [9.13, 5.34, 5.81], [5.25, 6.07, 8.63], [6.9, 5.52, 0.92], [1.76, 2.12, 6.31], [5.91, 1.31, 7.93], [4.28, 0.69, 3.9], [8.4, 1.45, 1.38], [6.95, 5.67, 6.86], [5.23, 5.45, 2.7], [6.25, 1.29, 2.41], [1.45, 4.14, 4.69], [4.24, 9.57, 1.43], [8.26, 1.0, 3.69], [5.11, 8.54, 7.88], [5.09, 3.02, 3.28], [3.25, 6.89, 7.2], [6.85, 4.39, 4.75], [6.47, 0.11, 0.29], [2.15, 8.66, 3.95], [8.16, 7.05, 4.15], [0.39, 0.37, 7.68], [7.17, 7.45, 8.75], [0.57, 5.27, 8.07], [8.51, 3.91, 0.22], [0.22, 3.2, 2.71], [1.25, 7.7, 8.36]]}}, "density": {"method": "The volume that VASP's r²SCAN gave after the learned potential's quench.", "known_error": "Against 31 measured amorphous metals it was 3% high on average, and its root-mean-square error in a change was 9%.", "g_per_cm3": 7.99}}